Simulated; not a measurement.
{"formula": "Zn4P6N12S", "space_group": "I-43m", "property": "infrared spectrum", "method": {"name": "r²SCAN, from the harmonic vibrations at Γ and the Born charges", "program": "dft", "known_error": "In our tests of r²SCAN on 200 measured infrared and Raman lines of 41 crystals, half of the frequencies were within 1.6% and nine in ten within 7%, soft ones worst, but no intensity was compared with a measurement."}, "notes": ["By symmetry, the optical modes are 3A1 + 5E, seen in Raman spectra alone; 10T2, seen in both Raman and infrared spectra; and 2A2 + 7T1, seen in neither.", "Only a few kinds of bond are examined in naming a mode's motion, so it may also stretch others.", "The lines are at their harmonic, transverse frequencies. Stability away from Γ wasn't calculated. Intensities are areas, averaged over directions and for a mole of the formula as it's written. A relative one has the largest as 100, and is null where symmetry forbids the line. Only the main shares of the kinetic energy are given.", "The remaining notes are on the crystal's structure and ground state.", "The gap in r²SCAN is typically 20 to 30% too narrow, by our tests."], "structure": {"cell": {"a": 8.176}, "sites": [["Zn", "8c", 0.1658, 0.1658, 0.1658], ["P", "12d", 0.25, 0.5, 0], ["N", "24g", 0.1401, 0.1401, 0.41], ["S", "2a", 0, 0, 0]], "relaxed_in": "r²SCAN", "starting_structure": "a calculated one from the Materials Project"}, "values": {"infrared_active_lines": 10, "strongest_line_cm-1": 1028, "its_intensity_km_per_mol": 12710, "total_intensity_km_per_mol": 27323, "highest_polar_longitudinal_frequency_cm-1": 1151, "lines": [{"frequency_cm-1": 138, "symmetry": "T2", "relative_intensity": 0, "raman_active": true, "kinetic_energy": "Zn 84%"}, {"frequency_cm-1": 154, "symmetry": "T1", "relative_intensity": null, "raman_active": false, "kinetic_energy": "Zn 86%"}, {"frequency_cm-1": 178, "symmetry": "E", "relative_intensity": null, "raman_active": true, "kinetic_energy": "Zn 98%"}, {"frequency_cm-1": 198, "symmetry": "A1", "relative_intensity": null, "raman_active": true, "kinetic_energy": "Zn 98%"}, {"frequency_cm-1": 200, "symmetry": "T2", "relative_intensity": 5, "raman_active": true, "kinetic_energy": "Zn 49%, N 31%, P 20%"}, {"frequency_cm-1": 265, "symmetry": "T1", "relative_intensity": null, "raman_active": false, "kinetic_energy": "N 57%, P 36%"}, {"frequency_cm-1": 278, "symmetry": "T2", "relative_intensity": 0, "raman_active": true, "kinetic_energy": "S 43%, N 41%"}, {"frequency_cm-1": 288, "symmetry": "A2", "relative_intensity": null, "raman_active": false, "kinetic_energy": "P 77%, N 23%"}, {"frequency_cm-1": 301, "symmetry": "T2", "relative_intensity": 4, "raman_active": true, "kinetic_energy": "S 44%, N 39%"}, {"frequency_cm-1": 378, "symmetry": "T1", "relative_intensity": null, "raman_active": false, "kinetic_energy": "N 57%, P 39%"}, {"frequency_cm-1": 399, "symmetry": "E", "relative_intensity": null, "raman_active": true, "kinetic_energy": "N 78%, P 21%"}, {"frequency_cm-1": 419, "symmetry": "A1", "relative_intensity": null, "raman_active": true, "kinetic_energy": "N 99%"}, {"frequency_cm-1": 441, "symmetry": "T2", "relative_intensity": 6, "raman_active": true, "kinetic_energy": "N 86%"}, {"frequency_cm-1": 507, "symmetry": "T1", "relative_intensity": null, "raman_active": false, "kinetic_energy": "P 61%, N 36%"}, {"frequency_cm-1": 564, "symmetry": "T2", "relative_intensity": 19, "raman_active": true, "kinetic_energy": "P 52%, N 47%"}, {"frequency_cm-1": 588, "symmetry": "T2", "relative_intensity": 13, "raman_active": true, "kinetic_energy": "P 53%, N 45%"}, {"frequency_cm-1": 663, "symmetry": "E", "relative_intensity": null, "raman_active": true, "kinetic_energy": "P 51%, N 48%"}, {"frequency_cm-1": 740, "symmetry": "A1", "relative_intensity": null, "raman_active": true, "kinetic_energy": "N 99%"}, {"frequency_cm-1": 745, "symmetry": "T1", "relative_intensity": null, "raman_active": false, "kinetic_energy": "N 75%, P 25%"}, {"frequency_cm-1": 775, "symmetry": "E", "relative_intensity": null, "raman_active": true, "kinetic_energy": "N 83%, P 16%", "motion": "stretches P–N"}, {"frequency_cm-1": 860, "symmetry": "T2", "relative_intensity": 50, "raman_active": true, "kinetic_energy": "P 55%, N 45%", "motion": "stretches P–N"}, {"frequency_cm-1": 910, "symmetry": "T2", "relative_intensity": 17, "raman_active": true, "kinetic_energy": "N 55%, P 45%", "motion": "stretches P–N"}, {"frequency_cm-1": 975, "symmetry": "A2", "relative_intensity": null, "raman_active": false, "kinetic_energy": "N 77%, P 23%", "motion": "stretches P–N"}, {"frequency_cm-1": 1028, "symmetry": "T2", "relative_intensity": 100, "raman_active": true, "kinetic_energy": "N 83%, P 17%", "motion": "stretches P–N"}, {"frequency_cm-1": 1036, "symmetry": "T1", "relative_intensity": null, "raman_active": false, "kinetic_energy": "N 83%, P 17%", "motion": "stretches P–N"}, {"frequency_cm-1": 1116, "symmetry": "E", "relative_intensity": null, "raman_active": true, "kinetic_energy": "N 89%", "motion": "stretches P–N"}, {"frequency_cm-1": 1137, "symmetry": "T1", "relative_intensity": null, "raman_active": false, "kinetic_energy": "N 84%, P 16%", "motion": "stretches P–N"}]}, "ground_state": {"method": "r²SCAN", "program": "dft", "energy_above_hull_meV_per_atom": 0, "magnetic_order": "none"}, "notes_on_the_results": {"notes": ["The Born charges, as means over directions and each element's atoms, are 2.09 for Zn, 3.89 for P, −2.51 for N and −1.50 for S. A line's dipole needn't follow from the mean Born charges, since their principal values run from −3.63 to −1.52 for N. A flat surface's strongest phonon polariton, at which the permittivity is −1, lies at 1124 cm⁻¹."]}, "run_times": {"this_property": ["r²SCAN DFPT Γ-point phonons, permittivity and Born charges with their ground state (23 atoms, 32 k-points, further k-points of its own for the field's response): 43 s on 16 vCPUs (AMD EPYC)."]}}